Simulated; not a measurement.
{"material": "amorphous SiO₂/largely crystalline HfO₂ with an oxide layer of 75% Ca and 25% Li", "family": "dipole layers between amorphous silica and largely crystalline hafnia", "design": {"dopant": "Ca", "codopant": "Li", "share": 25}, "added_cations_1e14_per_cm2": {"Ca": 5.44, "Li": 1.81}, "method": "Learned potentials made this structure. NEP89 quenched the two films, and PET-MAD relaxed them, and then, with every mass set to 25 u, melted the middle of the stack at 5000 K, held it at 3200 K for 4.5 ps, cooled it to 1400 K in 9 ps and then to 100 K, and relaxed it. r²SCAN at 500 eV (PAW, Γ point, dipole correction) then relaxed it for up to 12 steps, towards 0.12 eV/Å. Atoms tagged 0 stayed where the potentials put them, and those tagged 2 moved as one body. The undoped stacks' and crystalline oxides' values were calculated beforehand in the DFT code, with the same PAW files. A threshold shift is the vacuum step of a blank, which is the same stack with a layer of HfO₂, less this stack's.", "check_against_measurements": "This method missed its check: for six elements, differences between mean shifts were 0.32 V off, where 0.25 was allowed and predicting no change gives 0.44. That supports a large change's direction, and not its size. The other quantities are unchecked. No measured shift was compared for Ca. No measured shift was compared for Li.", "limits": "There is no silicon channel, gate metal or fixed charge, and the layer was put at the interface by hand. The potentials have no explicit long-range electrostatics. PET-MAD's energies favour large dipoles more than r²SCAN's do, so it probably exaggerates differences between layers. The slab's free faces can set its gap. The melt's height is fixed by an assumed volume for each oxide, which the added thickness mostly repeats.", "note": "This is one small glass. Its step scatters from glass to glass by 0.6 to 1.2 V, depending on the layer, so only the mean of many is a prediction. A state's shares are as the DFT code divides it among the atoms, and another division would give other shares.", "zero_of_the_shifts": "The blank only adds HfO₂ to HfO₂, which should shift nothing, yet its vacuum step lies 0.26 ± 0.05 V from that of the stack with no layer, for an unknown cause. So the zero of these shifts is unsure by about that much, and those from the blank were mostly more negative than the measured ones.", "threshold_shift_of_all_cells_V": {"mean": -0.834, "standard_error": 0.082, "cells": 124, "mean_from_the_stack_with_no_layer": -0.563}, "r2SCAN": {"vacuum_step_hafnia_less_silica_eV": -2.593, "slab_gap_eV": 2.671, "highest_filled_state_shares": {"Si": 0.05, "O": 0.93, "Hf": 0.0, "Ca": 0.01, "Li": 0.0}, "lowest_empty_state_shares": {"Si": 0.0, "O": 0.39, "Hf": 0.61, "Ca": 0.0, "Li": 0.0}, "threshold_shift_V": 1.742, "largest_force_left_eV_per_angstrom": 0.104, "dopants": {"Ca": {"effective_coordination_number": 4.9, "oxygen_bond_angstrom": 2.333, "share_of_its_oxygens_on_Si": 0.65, "share_of_its_oxygens_on_Hf": 0.5}, "Li": {"effective_coordination_number": 2.73, "oxygen_bond_angstrom": 1.902, "share_of_its_oxygens_on_Si": 0.17, "share_of_its_oxygens_on_Hf": 0.83}}, "Si_O_Si_bridges": 41, "oxygens_on_one_Si": 14, "O_O_bonds": 0}, "structure_from_the_learned_potentials": {"cell_angstrom": [10.5, 10.5, 28.0], "elements": "Si O Si O O O O O O Si O O O O Si Si O Si O Si O O O O Si O Si Si O O Si O O Si Si Si O O O Si O Si O O O Si Si Si Si O O O O O O O O O O O Si Si O O Si O O Si O O O O O O O Hf Hf O O Hf O O O Hf O O Hf O Hf O O Hf O Hf O O Hf Hf O O Hf O O Hf O O O O Hf Hf Hf O O O O O Hf O Hf O O O O O O O O Hf Hf O O O Hf Hf Hf O O O O O O Hf Hf O Ca Ca Li O O Ca Ca O Ca Ca O O Li O O", "tags": "000101000011010100011110011110011111011001010010000110010001110111100011112121111121212121212111112212112121222211122122222112111221221212221222111111111111111", "positions_angstrom": [[9.522, 5.212, 6.278], [1.116, 10.161, 7.488], [8.882, 2.516, 6.271], [2.953, 0.15, 9.271], [2.77, 6.05, 5.446], [2.884, 1.744, 11.615], [8.828, 3.955, 5.494], [6.67, 3.954, 8.844], [2.35, 8.626, 5.563], [1.227, 9.735, 5.899], [10.238, 5.787, 11.68], [7.637, 5.453, 12.093], [7.623, 1.512, 6.004], [4.311, 8.379, 9.845], [9.323, 7.994, 6.218], [3.087, 4.736, 9.054], [2.025, 3.406, 5.183], [4.542, 7.228, 8.729], [2.175, 1.933, 7.234], [3.531, 9.667, 10.488], [7.895, 1.673, 9.984], [0.898, 1.632, 9.632], [0.361, 0.983, 12.203], [5.944, 7.46, 7.91], [6.15, 8.318, 6.53], [2.342, 4.011, 15.904], [8.755, 5.794, 11.003], [9.929, 8.058, 9.363], [4.786, 10.224, 11.549], [8.635, 5.38, 7.646], [1.447, 2.0, 5.776], [7.052, 9.844, 10.45], [8.174, 3.612, 18.846], [8.059, 8.788, 13.948], [1.161, 5.066, 11.269], [1.251, 1.906, 11.239], [1.71, 0.561, 5.056], [5.572, 2.321, 10.722], [6.87, 8.829, 12.82], [3.375, 7.465, 6.014], [9.518, 6.581, 5.435], [4.068, 2.858, 11.207], [7.717, 8.217, 6.11], [4.309, 5.774, 9.359], [3.365, 7.484, 7.639], [2.111, 4.739, 6.159], [3.93, 7.578, 15.568], [8.258, 4.146, 8.621], [6.875, 0.624, 7.17], [3.033, 4.495, 7.455], [9.944, 7.774, 7.724], [9.574, 9.148, 13.436], [1.657, 5.136, 9.706], [5.924, 9.937, 6.622], [8.842, 2.826, 7.869], [9.554, 9.644, 9.814], [4.935, 7.755, 5.559], [0.576, 4.932, 6.658], [10.242, 9.147, 5.529], [0.808, 7.766, 10.028], [8.236, 0.039, 9.622], [6.473, 2.39, 9.399], [5.98, 1.523, 8.162], [8.706, 7.114, 10.052], [6.374, 10.096, 11.894], [8.859, 4.394, 10.092], [6.874, 0.894, 12.729], [1.67, 0.915, 8.386], [10.326, 1.927, 5.899], [8.086, 10.448, 8.015], [3.515, 3.36, 9.766], [3.358, 1.37, 16.935], [6.87, 6.269, 17.01], [1.044, 8.566, 18.266], [1.454, 4.649, 22.94], [5.038, 10.398, 16.844], [8.46, 6.094, 21.41], [2.826, 8.587, 14.935], [8.4, 6.27, 19.381], [10.209, 3.37, 18.819], [8.93, 1.733, 14.391], [1.967, 3.022, 18.527], [6.702, 2.259, 20.934], [10.174, 10.344, 18.065], [1.448, 2.206, 22.877], [4.906, 6.217, 19.281], [3.203, 3.502, 22.516], [0.178, 10.282, 16.169], [6.704, 3.508, 22.52], [5.574, 3.674, 18.346], [4.957, 9.9, 22.936], [3.078, 1.316, 18.896], [10.201, 7.501, 20.919], [2.928, 7.891, 18.789], [8.542, 0.791, 19.183], [1.623, 6.308, 19.336], [10.209, 6.931, 18.725], [7.341, 8.182, 16.632], [6.707, 10.228, 21.123], [8.46, 9.906, 22.934], [6.83, 2.074, 18.698], [3.207, 4.972, 21.124], [0.95, 3.471, 11.596], [6.658, 5.317, 18.687], [10.204, 10.228, 21.113], [5.074, 1.067, 19.291], [3.202, 2.251, 20.928], [1.276, 0.539, 19.28], [4.958, 0.843, 21.414], [10.207, 8.755, 22.502], [1.455, 0.84, 21.402], [10.196, 2.255, 20.922], [3.584, 9.689, 18.251], [6.562, 1.399, 16.851], [10.335, 2.035, 17.387], [8.456, 2.213, 22.886], [4.958, 6.091, 21.413], [6.704, 3.333, 14.272], [3.209, 8.754, 22.506], [6.718, 7.507, 20.928], [3.211, 7.5, 20.924], [3.209, 10.224, 21.116], [4.951, 4.652, 22.944], [5.244, 8.484, 15.996], [7.719, 9.808, 15.21], [1.457, 7.458, 22.872], [6.477, 9.434, 17.92], [1.666, 2.295, 16.308], [10.322, 0.489, 14.115], [8.467, 7.463, 22.885], [6.706, 4.979, 21.131], [10.353, 5.097, 17.931], [8.455, 0.847, 21.408], [1.456, 6.086, 21.406], [6.897, 1.472, 14.764], [4.95, 2.209, 22.89], [1.62, 1.366, 14.56], [4.962, 7.459, 22.883], [8.456, 4.657, 22.941], [10.206, 4.973, 21.12], [4.445, 6.316, 14.73], [6.712, 8.756, 22.512], [10.203, 3.503, 22.512], [1.458, 9.9, 22.927], [7.56, 3.086, 12.178], [6.564, 5.608, 14.145], [1.499, 8.93, 16.208], [2.121, 5.844, 12.273], [3.278, 7.016, 17.036], [3.34, 0.04, 13.496], [3.1, 4.745, 13.887], [5.072, 0.504, 14.919], [1.003, 7.896, 12.162], [3.337, 4.766, 17.903], [7.941, 7.378, 14.742], [9.074, 8.467, 17.795], [6.853, 8.954, 19.607], [4.385, 3.778, 12.43], [2.493, 9.403, 11.674]]}, "structure_after_r2SCAN": {"cell_angstrom": [10.5, 10.5, 28.0], "elements": "Si O Si O O O O O O Si O O O O Si Si O Si O Si O O O O Si O Si Si O O Si O O Si Si Si O O O Si O Si O O O Si Si Si Si O O O O O O O O O O O Si Si O O Si O O Si O O O O O O O Hf Hf O O Hf O O O Hf O O Hf O Hf O O Hf O Hf O O Hf Hf O O Hf O O Hf O O O O Hf Hf Hf O O O O O Hf O Hf O O O O O O O O Hf Hf O O O Hf Hf Hf O O O O O O Hf Hf O Ca Ca Li O O Ca Ca O Ca Ca O O Li O O", "tags": "000101000011010100011110011110011111011001010010000110010001110111100011112121111121212121212111112212112121222211122122222112111221221212221222111111111111111", "positions_angstrom": [[9.522, 5.212, 6.278], [1.116, 10.161, 7.488], [8.882, 2.516, 6.271], [2.952, 0.169, 9.252], [2.77, 6.05, 5.446], [2.859, 1.775, 11.576], [8.828, 3.955, 5.494], [6.67, 3.954, 8.844], [2.35, 8.626, 5.563], [1.227, 9.735, 5.899], [10.227, 5.827, 11.654], [7.648, 5.461, 12.036], [7.623, 1.512, 6.004], [4.297, 8.383, 9.841], [9.323, 7.994, 6.218], [3.088, 4.755, 9.037], [2.025, 3.406, 5.183], [4.542, 7.228, 8.729], [2.175, 1.933, 7.234], [3.513, 9.676, 10.454], [7.901, 1.687, 9.986], [0.892, 1.683, 9.593], [0.298, 1.073, 12.101], [5.944, 7.46, 7.91], [6.15, 8.318, 6.53], [2.325, 4.161, 15.774], [8.757, 5.827, 10.957], [9.926, 8.083, 9.345], [4.76, 10.255, 11.507], [8.635, 5.38, 7.646], [1.447, 2.0, 5.776], [7.003, 9.858, 10.359], [8.175, 3.714, 18.662], [8.065, 8.84, 13.816], [1.158, 5.144, 11.208], [1.247, 1.983, 11.179], [1.71, 0.561, 5.056], [5.548, 2.323, 10.71], [6.85, 8.848, 12.724], [3.375, 7.465, 6.014], [9.518, 6.581, 5.435], [4.059, 2.881, 11.175], [7.717, 8.217, 6.11], [4.315, 5.777, 9.368], [3.365, 7.484, 7.639], [2.111, 4.739, 6.159], [3.939, 7.682, 15.406], [8.258, 4.146, 8.621], [6.875, 0.624, 7.17], [3.033, 4.495, 7.455], [9.944, 7.774, 7.724], [9.568, 9.222, 13.301], [1.651, 5.173, 9.654], [5.924, 9.937, 6.622], [8.842, 2.826, 7.869], [9.554, 9.664, 9.833], [4.935, 7.755, 5.559], [0.576, 4.932, 6.658], [10.242, 9.147, 5.529], [0.8, 7.768, 10.006], [8.238, 0.055, 9.609], [6.462, 2.395, 9.404], [5.98, 1.523, 8.162], [8.692, 7.148, 10.025], [6.351, 10.119, 11.808], [8.886, 4.402, 10.081], [6.91, 0.91, 12.612], [1.67, 0.915, 8.386], [10.326, 1.927, 5.899], [8.086, 10.448, 8.015], [3.497, 3.373, 9.74], [3.369, 1.525, 16.758], [6.856, 6.354, 16.831], [1.042, 8.667, 18.082], [1.473, 4.772, 22.74], [5.034, 10.5, 16.677], [8.478, 6.217, 21.21], [2.829, 8.696, 14.8], [8.415, 6.372, 19.19], [10.212, 3.467, 18.621], [8.921, 1.85, 14.212], [1.94, 3.134, 18.356], [6.721, 2.382, 20.734], [10.17, 10.428, 17.893], [1.466, 2.329, 22.678], [4.928, 6.317, 19.1], [3.222, 3.624, 22.317], [0.144, 10.334, 16.009], [6.723, 3.631, 22.321], [5.572, 3.778, 18.145], [4.976, 10.023, 22.737], [3.08, 1.428, 18.699], [10.22, 7.624, 20.719], [2.937, 8.006, 18.602], [8.55, 0.896, 19.008], [1.641, 6.419, 19.142], [10.216, 7.028, 18.523], [7.323, 8.272, 16.47], [6.726, 10.351, 20.924], [8.479, 10.029, 22.735], [6.826, 2.186, 18.504], [3.226, 5.095, 20.925], [0.954, 3.545, 11.561], [6.677, 5.406, 18.497], [10.223, 10.35, 20.913], [5.077, 1.172, 19.097], [3.221, 2.374, 20.729], [1.276, 0.653, 19.081], [4.976, 0.966, 21.215], [10.226, 8.878, 22.303], [1.474, 0.963, 21.202], [10.215, 2.378, 20.723], [3.547, 9.81, 18.047], [6.572, 1.489, 16.677], [10.317, 2.152, 17.178], [8.474, 2.336, 22.686], [4.976, 6.214, 21.213], [6.721, 3.403, 14.11], [3.228, 8.877, 22.307], [6.736, 7.63, 20.728], [3.23, 7.623, 20.724], [3.228, 10.347, 20.916], [4.97, 4.775, 22.745], [5.253, 8.582, 15.832], [7.722, 9.879, 15.065], [1.476, 7.581, 22.672], [6.474, 9.54, 17.755], [1.66, 2.443, 16.148], [10.289, 0.57, 13.992], [8.486, 7.586, 22.685], [6.725, 5.102, 20.931], [10.353, 5.198, 17.74], [8.474, 0.97, 21.208], [1.475, 6.209, 21.206], [6.874, 1.56, 14.599], [4.969, 2.332, 22.69], [1.578, 1.463, 14.446], [4.981, 7.582, 22.683], [8.475, 4.78, 22.742], [10.225, 5.096, 20.921], [4.446, 6.414, 14.582], [6.731, 8.879, 22.313], [10.222, 3.626, 22.313], [1.477, 10.023, 22.728], [7.891, 3.072, 12.129], [6.548, 5.658, 13.987], [1.502, 9.024, 16.065], [2.108, 5.95, 12.197], [3.293, 7.124, 16.873], [3.302, 0.126, 13.391], [3.081, 4.858, 13.778], [5.052, 0.598, 14.768], [0.964, 7.966, 12.124], [3.348, 4.881, 17.733], [7.971, 7.435, 14.617], [9.049, 8.573, 17.663], [6.992, 9.094, 19.405], [4.325, 3.818, 12.393], [2.457, 9.451, 11.631]]}, "run_times": ["melt and quench of 2 cells with the learned potential PET-MAD, 64 runs (159 atoms): 1,928 to 5,851 s each on 4 vCPUs (AMD EPYC, Intel Xeon).", "r²SCAN relaxation, 124 runs (159 atoms): 124 to 1,254 s each on 16 vCPUs (AMD EPYC, Intel Xeon).", "HSE06 single point, 4 runs (159 atoms): 362 to 1,818 s each on 16 vCPUs (AMD EPYC, Intel Xeon)."]}